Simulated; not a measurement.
{"formula": "Na2SrBiH", "space_group": "P4/mmm", "property": "Bader charges", "method": {"name": "r²SCAN+rVV10, with Bader's analysis of the density", "program": "our DFT code", "known_error": "In our tests on over 100 crystals, our DFT code's and VASP's mean charges of an element differed by 0.01 e in the median, and by about 0.3 e at most, in perchlorates, where our DFT code's match a calculation with all the electrons."}, "notes": ["A Bader charge is not an oxidation state: in a salt it's usually smaller, and in an alloy it also counts how the atoms share the space.", "Our own script averages the atoms' charges, and gives any maximum of the density on a bond between two like atoms of a non-metal or metalloid to those atoms.", "The values leave out spin–orbit coupling.", "The remaining notes are on the crystal's structure and ground state.", "Without spin–orbit coupling, the gap in r²SCAN+rVV10 of a compound of Pb, Bi or Po can be far wider than the real one, as it is in PbTe and Bi₂Te₃.", "With spin–orbit coupling a gap in r²SCAN+rVV10 is usually too narrow, so it needn't be nearer the real one than the gap without."], "values": {"mean_charges_e": {"Na": 0.8, "Sr": 1.35, "Bi": -2.11, "H": -0.84}, "mean_basin_volumes_Å3": {"Na": 10.6, "Sr": 21.3, "Bi": 63.6, "H": 15.9}}, "structure": {"cell": {"a": 4.847, "c": 5.194}, "sites": [["Na", "2e", 0, 0.5, 0.5], ["Sr", "1a", 0, 0, 0], ["Bi", "1c", 0.5, 0.5, 0], ["H", "1b", 0, 0, 0.5]], "relaxed_in": "r²SCAN+rVV10", "starting_structure": "a calculated one from the Alexandria database"}, "ground_state": {"method": "r²SCAN+rVV10", "program": "our DFT code", "energy_above_hull_meV_per_atom": 24, "magnetic_order": "none"}, "run_times": {"this_property": ["Our DFT code, r²SCAN+rVV10 single point with Bader charges (5 atoms, 320 k-points): 12 s on 4 vCPUs (Intel Xeon)."]}}